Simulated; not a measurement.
{"formula": "Cs2Co2PdSe4", "space_group": "Fmmm", "property": "refractive index and optical absorption", "method": {"name": "r²SCAN+rVV10 by independent particles, moved to HSE06's gap, without excitons, local fields, phonons or spin–orbit coupling", "program": "dft", "known_error": "We have no test on magnets, and in our tests on 54 other crystals with direct gaps over 1.2 eV, it missed the refractive index measured below the gap by 3% on average."}, "notes": ["HSE06 can open a false gap in a magnetic chalcogenide, pnictide or intermetallic compound of V, Cr, Fe, Co or Ni that is really a metal, or make a real gap far too wide: in one of our tests three times the measured one.", "The onsets share the error of HSE06's gap. In our tests on 44 magnetic insulators of 3d metals, HSE06 missed the measured gap, mostly an edge of absorption, by 0.7 eV on average, and was usually too wide.", "Coordinates of k are in the reciprocal axes of the conventional cell.", "The remaining notes are on the crystal's structure and ground state.", "r²SCAN's large moments can open a gap in a chalcogenide or pnictide of Fe, Co or Ni that is really a metal, as FeSe is, though a real gap may also be over twice as wide.", "r²SCAN+rVV10 can choose the wrong magnetic order, or give one to a crystal that really has none."], "caution": "Some of these results are doubtful; see the notes after them.", "values": {"refractive_index_at_long_wavelengths": 2.63, "electronic_permittivity": 6.92, "refractive_index_at_589_nm": 3.61, "refractive_index_at_589_nm_by_polarisation": {"along a": 3.49, "along b": 4.35, "along c": 2.86}, "birefringence_at_long_wavelengths": 0.31, "birefringence_at_589_nm": 1.485, "abbe_number": null, "onset_of_direct_absorption_at_1_per_μm_eV": 2.01, "onset_above_band_gap_eV": 0.16, "onset_of_direct_absorption_at_10_per_μm_eV": 2.15, "direct_absorption_at_589_nm_per_μm": 6.3, "efficiency_of_an_ideal_solar_cell_0.5_μm_thick_by_direct_absorption_percent": 20.5}, "structure": {"cell": {"a": 6.191, "b": 10.795, "c": 14.457}, "sites": [["Cs", "8i", 0, 0, 0.3386], ["Co", "8e", 0.25, 0.25, 0], ["Pd", "4a", 0, 0, 0], ["Se", "16m", 0, 0.1755, 0.1097]], "relaxed_in": "r²SCAN+rVV10", "starting_structure": "a calculated one, made by putting other elements into a structure from the Materials Project or the Crystallography Open Database and relaxing it with the learned potential PET-OMat"}, "ground_state": {"method": "r²SCAN+rVV10", "program": "dft", "energy_above_hull_meV_per_atom": 59, "magnetic_order": "antiferromagnetic"}, "notes_on_the_results": {"notes": ["Every transition is moved up by 1.15 eV, which makes the least direct gap 1.97 eV, as in HSE06. The band gap in HSE06 is 1.85 eV, and without phonons nothing is absorbed between the two.", "The transition across r²SCAN+rVV10's least direct gap, at a point near k = (0.4, 0.45, 1), is weak: its Kane energy 2|p|²/m is 0.02 eV, as a mean over polarisations (0.00 along a, 0.00 along b and 0.06 along c). No transition at that point up to 3.0 eV higher has a mean Kane energy of 1 eV.", "Some polarisation reaches 1 per μm at 1.97 eV, and at 2.23 eV all of them do, a spread of 0.25 eV. By axis, it is first reached at 2.23 eV along a, 2.06 eV along b and 1.97 eV along c.", "Up to 9 eV, the mean ε₂, smoothed by 0.1 eV, has peaks of 8.9 at 2.5 eV, 6.3 at 3.6 eV, 6.0 at 6.1 eV and 5.4 at 7.4 eV.", "Light of 589 nm lies above the direct gap, so the index there is the real part of a complex one, which we haven't tested and which can change fast with the wavelength. The mean index doesn't rise from 656 nm to 486, where it is 3.12 and 2.35, so it has no Abbe number.", "Sunlight (AM1.5G) offers 18.3 mA/cm² above the band gap of 1.85 eV, of which a film 500 nm thick on a mirror, with no reflection at its front, absorbs 14.4 by direct transitions. With only the radiative loss of a perfect absorber with that gap, a film's efficiency would be 20.5%. That is as uncertain as the absorption near the edge.", "The shift exceeds the gap that it corrects, so the strength of the absorption near the edge is uncertain. Where that absorption is strong, the index is uncertain too, even at long wavelengths. In a magnet one shift for all transitions is crude, and those within an ion's own shell, which colour many such crystals, are missing.", "The remaining notes are on the crystal's structure and ground state.", "Against the structure on which the magnetic orders were first compared, the lowest one's relaxation strains the crystal by up to 1.8%."]}, "run_times": {"this_property": ["HSE06 single point with band energies (9 atoms, 45 k-points, bands at 6 k-points, spin-polarised): 2.9 min on 16 vCPUs (Intel Xeon).", "r²SCAN+rVV10 single point with independent-particle optics (9 atoms, 160 k-points, 80-point k-mesh for the optics, 126 bands, k·p interpolation between the k-points, spin-polarised): 91 s on 16 vCPUs (Intel Xeon).", "r²SCAN+rVV10 single point with independent-particle optics (9 atoms, 160 k-points, 1 k-point for the optics, 30 empty bands, spin-polarised): 89 s on 16 vCPUs (Intel Xeon).", "Together these used 95 vCPU-minutes."]}}